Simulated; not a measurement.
{"formula": "Ba2RhIrZn6", "space_group": "R-3m", "property": "orbital make-up of the electronic states", "method": {"name": "r²SCAN, with Löwdin's projections of the states", "program": "our DFT code", "known_error": "In our tests on 61 crystals, our DFT code and VASP agreed within 0.05 eV on a centre and 1 point on a share nine times in ten, but another choice of orbitals often changes a share by 10 to 60% of itself, and typically moves a centre by 0.1 eV, or by 0.3 for an early metal's d and 0.7 for a metal's p."}, "notes": ["Our DFT code projects the states on free atoms' orbitals, made orthogonal by Löwdin's method, and our own script averages over energy, so counts and shares are approximate.", "A shell's centre is the mean energy of the middle 80% of its filled states, over all its element's atoms, and its marks are the means around their 10% and 90% points. Its count includes its share of the bonds, so a formally empty shell has one too.", "In our tests against measurement (in arXiv:1505.05245 and arXiv:2007.11150), r²SCAN put the d states of Zn and Cd 1.6 to 3.2 eV too high.", "Energies are from the Fermi level, and states are counted down to −12 eV, or −17 for Ba 5p and Zn 3d. A shell may have gaps between its marks, so its centre is a mean and needn't be a level. Weight in a distant band can pull a mark far out, and the centre too.", "Densities of states are of both spins, and are converged to about 5%, except beside narrow peaks and in dips. Those at the Fermi level are averaged over about 0.1 eV, so beside a steep edge they take in its tail.", "The empty d shell of Ba is projected on for the shares, and not for the counts.", "The d shell of Ba is wide enough to take in part of the neighbours' states, so its weight at the Fermi level can be too high.", "These states are calculated without spin–orbit coupling, which would split Ba 5p and Ir 5d."], "caution": "Some of these results are doubtful; see the notes after them.", "structure": {"cell": {"a": 6.722, "c": 17.06}, "sites": [["Ba", "6c", 0, 0, 0.2869], ["Rh", "3a", 0, 0, 0], ["Ir", "3b", 0, 0, 0.5], ["Zn", "18h", 0.1428, 0.8572, 0.1053]], "relaxed_in": "r²SCAN", "starting_structure": "a calculated one from the Alexandria database"}, "values": {"filled_shells": {"Ba 5p": {"electrons_per_atom": 6.0, "centre_eV": -14.09, "lower_mark_eV": -14.2, "upper_mark_eV": -13.9}, "Rh 4d": {"electrons_per_atom": 8.9, "centre_eV": -2.33, "lower_mark_eV": -4.3, "upper_mark_eV": -1.5}, "Ir 5d": {"electrons_per_atom": 8.7, "centre_eV": -2.56, "lower_mark_eV": -4.8, "upper_mark_eV": -1.6}, "Zn 3d": {"electrons_per_atom": 10.0, "centre_eV": -7.17, "lower_mark_eV": -7.5, "upper_mark_eV": -6.9}}, "states_at_the_fermi_level_per_eV_per_atom": 0.47, "mean_states_per_eV_per_atom_in_ranges_from_the_fermi_level": {"−1.5 to 0 eV": 0.33, "−0.3 to 0 eV": 0.43, "0 to 0.3 eV": 0.33, "0 to 1.5 eV": 0.43}, "shares_at_the_fermi_level_percent": {"Ba 5d": 43, "Rh 4d": 7, "Ir 5d": 4, "Zn 3d": 1, "the rest": 44}, "states_at_the_fermi_level_per_eV_per_atom_of_its_element": {"Ba 5d": 1.01, "Rh 4d": 0.33, "Ir 5d": 0.2, "Zn 3d": 0.011}}, "ground_state": {"method": "r²SCAN", "program": "our DFT code", "energy_above_hull_meV_per_atom": 0, "magnetic_order": "none"}, "notes_on_the_results": {"notes": ["Within 1.5 eV of the Fermi level the density of states, per eV and atom and averaged over about 0.1 eV, is highest (0.76) at +0.75 eV. It stays above half of that from +0.43 to +1.18 eV. Within 1.5 eV of the Fermi level it is lowest (0.070) at −1.20 eV.", "The rest of the states lies in shells that aren't named, such as most elements' outer s, or in no orbital, as between the atoms. At the Fermi level it is so large that the named shells are a poor description. Most metals' empty p shells aren't projected on, so their neighbours' counts and shares take in part of that weight."]}, "run_times": {"this_property": ["Our DFT code, r²SCAN single point with density of states, 2 runs (10 atoms, 7×7×7 k-mesh, 12×12×12 k-mesh for the density of states): 18 to 22 s each on 16 vCPUs (AMD EPYC).", "Of these, the runs added for the analysis of the shells (methods run: r²SCAN) used 5.9 vCPU-minutes.", "Of these, the runs added for the analysis of the Fermi level (methods run: r²SCAN) used 4.8 vCPU-minutes.", "A calculation may also rest on runs that weren't added for it."]}}